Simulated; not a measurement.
{"formula": "FrLuZnTe3", "space_group": "Cmcm", "property": "relaxed structure and formation energy", "method": {"name": "r²SCAN+rVV10", "program": "dft", "known_error": "On compounds with a large volume per atom in our tests, it missed measured formation enthalpies by 0.06 eV per atom and volumes by 1.7% on average."}, "notes": ["A learned potential took the relaxation's first steps, and DFT finished it. No distortion of lower symmetry was looked for, except any that an order of spins or orbitals brings, so the crystal may be unstable against one.", "The values with spin–orbit coupling rest on a further run, with no atom moved. All the others leave it out.", "The hull is built from a list of measured and predicted phases of these elements, in the same method. Most of those were relaxed by a learned potential and then loosely by DFT, which in a few left the potential's cell as it was.", "A label such as Te1 counts that element's sites, in the structure's order.", "Our list of phases has no other structure of this formula, so none was compared.", "Nearly all the compounds of Fr from which the hull is built are copies of like elements' compounds, so a missing competing phase is likelier than usual.", "Francium has no stable isotope, so this crystal is radioactive.", "The gap in r²SCAN+rVV10 is typically 20 to 30% too narrow, by our tests.", "With spin–orbit coupling a gap in r²SCAN+rVV10 is usually too narrow, so it needn't be nearer the real one than the gap without."], "structure": {"cell": {"a": 4.332, "b": 17.098, "c": 11.487}, "sites": [["Fr", "4c", 0, 0.2555, 0.25], ["Lu", "4a", 0, 0, 0], ["Zn", "4c", 0, 0.54, 0.25], ["Te", "4c", 0, 0.9438, 0.25], ["Te", "8f", 0, 0.3813, 0.5534]], "relaxed_in": "r²SCAN+rVV10", "before_relaxation": {"source": "a guess, made by putting other elements into another crystal's structure, with its cell estimated from like compounds, by learned potentials and a fit to DFT's volumes", "space_group": "Cmcm", "cell": {"a": 4.396, "b": 17.192, "c": 11.586}, "sites": [["Fr", "4c", 0, 0.253, 0.25], ["Lu", "4a", 0, 0, 0], ["Zn", "4c", 0, 0.5333, 0.25], ["Te", "4c", 0, 0.9393, 0.25], ["Te", "8f", 0, 0.383, 0.5574]]}}, "values": {"formation_energy_eV_per_atom": -1.234, "energy_above_hull_meV_per_atom": 0, "band_gap_eV": 1.66, "gap_is_direct": true, "least_direct_gap_eV": 1.66, "density_g_per_cm3": 6.61, "volume_Å3_per_atom": 35.45, "magnetic_order": "none", "formation_energy_with_spin_orbit_eV_per_atom": -1.226, "band_gap_with_spin_orbit_eV": 1.42, "least_direct_gap_with_spin_orbit_eV": 1.42, "dimensions_of_bonding": 3, "is_polar": false, "nearest_neighbours_Å": {"Zn–Te": 2.63, "Lu–Te": 3.03, "Fr–Te": 3.88}, "neighbours": {"Fr": "8 Te (2 at 3.88, 4 at 3.91 and 2 at 4.10 Å)", "Lu": "6 Te at 3.03 Å [LuTe₆ octahedron]", "Zn": "4 Te (2 at 2.63 and 2 at 2.72 Å) [ZnTe₄ tetrahedron, angles 106 to 118°]", "Te1": "2 Zn at 2.72 Å (106° apart), 2 Lu at 3.03 Å and 2 Fr at 3.88 Å", "Te2": "1 Zn at 2.63 Å, 2 Lu at 3.03 Å and 3 Fr (2 at 3.91 and 1 at 4.10 Å)"}, "shortest_distances_of_other_pairs_Å": {"Lu–Zn": 3.66}, "lowest_mixture_of_other_formulas": [{"formula": "FrLuTe2", "space_group": "P6_3/mmc", "share_of_atoms": 0.667, "formation_energy_eV_per_atom": -1.538, "structure_is_by_analogy": true}, {"formula": "ZnTe", "space_group": "F-43m", "share_of_atoms": 0.333, "formation_energy_eV_per_atom": -0.534, "structure_is_from": "the Materials Project"}], "energy_above_that_mixture_meV_per_atom": -31}, "notes_on_the_results": {"notes": ["Through its 6 Te, Lu shares edges with 2 Lu and 4 Zn, and corners with 2 Lu (Lu–Te–Lu 143°). Through its 4 Te, Zn shares edges with 4 Lu, and corners with 2 Zn (Zn–Te–Zn 106°). That count leaves out Fr.", "The formation energy is relative to bcc Fr (a calculated form, as the solid has never been made), hcp Lu (ferromagnetic in r²SCAN+rVV10, unlike the real metal; the moments lower that metal by about 25 meV per Lu atom), hcp Zn and trigonal Te.", "The relaxed crystal is itself among the listed phases, one built by analogy with a form of CsTmZnTe₃.", "No moments survive from a start with parallel spins.", "The band gap is direct, at Γ."]}, "run_times": {"relaxation_and_ground_state": ["The learned potential PET-MAD, first guess at the structure, which DFT may not use (12 atoms): 11 s on 4 vCPUs (Intel Xeon).", "r²SCAN+rVV10 single point, 2 runs (12 atoms): 60 s (20 k-points) and 2.3 min (24 k-points, spin-polarised) on 4 vCPUs (Intel Xeon).", "r²SCAN+rVV10 relaxation (12 atoms, 24 k-points, 10 steps): 6.4 min on 4 vCPUs (Intel Xeon).", "r²SCAN+rVV10 relaxation (12 atoms, 120 k-points, 3 steps): 44 s on 16 vCPUs (Intel Xeon).", "r²SCAN+rVV10 single point with band energies (12 atoms, 24 k-points, bands at 48 k-points): 41 s on 16 vCPUs (Intel Xeon).", "r²SCAN+rVV10 single point with band energies (12 atoms, 24 k-points, bands at 4 k-points): 58 s on 4 vCPUs (Intel Xeon).", "r²SCAN+rVV10+SOC single point with band energies, 2 runs (12 atoms, 20 k-points): 2.0 min (bands at 7 k-points) and 12 min (with a search for the band edges over many further k-points) on 16 vCPUs (Intel Xeon).", "Together these used 4.8 vCPU-hours."]}}